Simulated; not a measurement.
{"fragment": "cyclo[C(CH3)CHC(CH3)OSiO]", "formula": "SiC5H7O2", "face": "Rh(111)", "about": "Part of a network of reactions for the thermal atomic layer deposition of Rh on itself. The slab was cut from the crystal at rev-vdW-DF2's lattice (a = 3.811 Å), and is 6.6 Å thick, with its lowest 50% of atoms held. In rev-vdW-DF2's tests of this slab with Cl, CO and an adatom, a finer k-mesh than the energies' moved an energy of adsorption by up to 0.01 eV (0.6%), a wider cell (where the site was the same) by 0.04 eV (2.1%), and more held layers by 0.06 eV (3.0%), where the percentages are of those energies' mean size. The clean slab has no moment in rev-vdW-DF2, but r²SCAN+rVV10 has a magnetic state that is 3 meV an atom lower, which isn't used.", "method": "Plane-wave PAW DFT. rev-vdW-DF2 made the structures and vibrations, from starts that learned potentials proposed, and r²SCAN+rVV10, optB88-vdW and RPBE are single points on those structures. optB88-vdW is close kin to rev-vdW-DF2, so their agreement shows little, and RPBE has no dispersion, so it binds large fragments too weakly. A star marks what is adsorbed. Each fragment is alone in its cell on a clean face, where a film that grows is crowded and rough. Energies are electronic, with no zero-point energy unless they say so. The slab is Rh64, with its lowest 32 atoms held, in a cell of 1.01 nm² by 25 Å, with a dipole correction. Its k-mesh is 2×2 shifted for structures and 3×3 shifted for energies, which are extrapolated from a Gaussian smearing of 0.2 eV. Each energy had a search for lower electronic states. rev-vdW-DF2's also tested for a magnet, and the other methods have spin only where it found one. Free molecules and solids were relaxed in rev-vdW-DF2 too, in cells and meshes of their own, and each method has one cutoff for them and the slab. Atoms count as bonded within 1.22 times the sum of their covalent radii plus 0.1 Å, and hollows of different stacking aren't told apart. Wavenumbers are with the slab held still, so by the reduced mass the stretch of a bond to one of its atoms is too low, by up to about half where that atom is much the lighter.", "search": "The learned potential PET-MAD relaxed 112 starts, which were made by docking it at random sites. It then tried 96 changes to the lowest. Another learned potential relaxed 144 more starts. DFT relaxed 5 of the proposed structures.", "known_errors": ["Against 9 binding energies of H, O and small molecules on Ru, Rh and Ir, derived from measurements, the mean absolute error was 0.33 eV (29% of the mean size) in rev-vdW-DF2, 0.49 (43%) in r²SCAN+rVV10, 0.33 (29%) in optB88-vdW and 0.29 (25%) in RPBE. In rev-vdW-DF2, all of them were too strong. RPBE's error is mostly that of NH₃ and two alkanes, which it binds too weakly or not at all. In rev-vdW-DF2, 7 differences between them of over 0.2 eV (0.61 on average) were 25% off, and 100% had the right sign. So rev-vdW-DF2 missed our pass mark (0.2 eV and 25%, with differences under 50% off and 85% right in sign). Trends between faces are barely tested. No measured case had a halogen, a precursor or a large ligand, or was on Mo or a compound.", "A random 75 early fragments were searched again, about three times as hard and from another seed. In rev-vdW-DF2 that found a state over 0.1 eV lower (3% of a mean formation energy) in 6 of them, by at most 0.8 eV. The larger ones among them had had about 50 to 65 starts on PET-MAD, where later ones have 112."], "first_starts_that_became_something_else_on_PET-MAD": {"[CH3][C]1[CH][C]2([CH3])[O][Si]2[O]1*": 25, "cyclo[C(CH3)CC(CH3)OSiO]* + H*": 6, "[CH3][C]12[CH][C]1([CH3])[O][Si][O]2*": 2, "[CH3][C]1[C][C]2([CH3])[O][Si]2[O]1* + H*": 1}, "formation_energy_eV": {"reaction": "5 CH4(g) + 2 H2O(g) + SiH4(g) → cyclo[C(CH3)CHC(CH3)OSiO]* + 10.5 H2(g)", "rev-vdW-DF2": 2.2, "r²SCAN+rVV10": 2.62, "optB88-vdW": 2.09, "RPBE": 4.33, "range": "2.24 eV, 80% of their mean size (0.53 eV without RPBE)", "signs": "agree"}, "in_rev-vdW-DF2": {"bonded": "Si to 3 Rh", "bonds_to_the_slab_Å": {"Si14–Rh(s)": [2.26, 2.29, 2.61]}, "own_bonds_Å": {"C1–C5": 1.49, "C5–C6": 1.4, "C6–C8": 1.4, "C8–C9": 1.48, "C8–O13": 1.32, "O13–Si14": 1.77, "C5–O15": 1.31, "Si14–O15": 1.77}, "bader_charge_e": 0.92, "bader_charges_e": {"C1": 0.02, "C5": 0.67, "C6": -0.02, "C8": 0.65, "C9": 0.02, "O13": -1.3, "Si14": 1.88, "O15": -1.3}, "work_function_eV": {"clean": 5.43, "with_it": 3.8}, "d_band_centre_of_the_bonded_atoms_when_clean_eV": -1.77, "largest_move_of_a_slab_atom_Å": 0.12, "wavenumbers_cm-1": "35 39 52 55 104 131 145 157 181 207 267 299 359 415 430 505 560 606 624 697 795 923 937 992 1002 1004 1004 1152 1293 1301 1343 1346 1387 1404 1416 1418 1469 1527 2862 2902 2990 2996 3057 3058 3126", "poses_and_their_eV_above_it_on_the_structures_mesh": [["Si to 3 Rh", 0.0], ["C to 1 Rh; O to 1 Rh; Si to 3 Rh", 0.14], ["C to 1 Rh (×3); Si to 3 Rh; O to 1 Rh", 0.23]], "structure_Å": "C1 0.00 0.00 4.30; H2 -0.58 0.53 5.07; H3 0.15 0.67 3.43; H4 1.00 -0.26 4.68; C5 -0.69 -1.22 3.80; C6 -2.04 -1.49 4.05; H7 -2.62 -0.79 4.65; C8 -2.63 -2.68 3.64; C9 -4.03 -3.06 3.95; H10 -4.61 -2.99 3.01; H11 -4.08 -4.12 4.26; H12 -4.49 -2.41 4.71; O13 -1.98 -3.55 2.89; Si14 -0.73 -2.97 1.78; O15 0.04 -2.00 3.05; Rh(s) -2.41 -3.94 0.04; Rh(s) 0.38 -3.98 0.10; Rh(s) -1.05 -1.52 0.03"}, "run_times": ["a search for a fragment's poses with the learned potential PET-MAD (79 atoms): 1,005 s on 16 vCPUs (AMD EPYC).", "relaxations with a learned potential, and not DFT (79 atoms): 13 s on one shared H100.", "rev-vdW-DF2 relaxation of a slab, 6 runs (64 to 79 atoms): 27 to 513 s each on 16 vCPUs (AMD EPYC).", "rev-vdW-DF2 single point on a slab, with a search for lower electronic states, 3 runs (64 to 79 atoms): 18 to 334 s each on 16 vCPUs (AMD EPYC).", "r²SCAN+rVV10 single point on a slab, with a search for lower electronic states, 2 runs (64 to 79 atoms): 101 to 243 s each on 16 vCPUs (AMD EPYC).", "optB88-vdW single point on a slab, with a search for lower electronic states, 2 runs (64 to 79 atoms): 40 to 93 s each on 16 vCPUs (AMD EPYC).", "RPBE single point on a slab, with a search for lower electronic states, 2 runs (64 to 79 atoms): 29 to 46 s each on 16 vCPUs (AMD EPYC).", "rev-vdW-DF2 force constants of an adsorbate by finite differences in the DFT code, 3 runs (79 atoms): 491 to 655 s each on 16 vCPUs (AMD EPYC)."]}